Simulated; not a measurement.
{"series": "XPS lines: the passivants of one O vacancy (at O222, a vacancy of O) in a stack of amorphous HfO₂ on amorphous SiO₂, by the passivant", "what_changes": "the passivant. The atom with the hole differs too, as each member says", "about": "These values are gathered from the members' own records, and the series may have further members that aren't given here. A pair of members is compared in the methods that have both. The methods disagree on it if two put it in opposite orders, each by more than any stated margin, and it's otherwise too close to tell if one is within that margin. Signs are counted likewise. A percentage is null where the mean size is within the margin. Agreement between methods doesn't show that they're right.", "quantities": [{"quantity": "the change that the defect makes in an atom's Hf 4f binding energy, in eV, with the defect in charge +1", "methods_and_checks": ["XPS binding energies by ΔSCF in VASP 6.6.1, with plane waves to 420 eV and PAW potentials, in the screened hybrid HSE06, the meta-GGA r²SCAN and the GGA PBEsol, each self-consistent. A binding energy is the total energy with one core electron taken from one atom, less the ground state's, with the atoms held. The valence electrons relax about the hole. The hole is spherical and has no spin, and the other core electrons are frozen, so there are no multiplets, spin–orbit splittings, satellites or widths. The structures were relaxed beforehand in our DFT code's HSE06. The runs have the one k-point (¼, ¼, ¼). The electron leaves the cell, and the hole's periodic images are removed by this study's own solution of Komsa and Pasquarello's model, with the layers' calculated optical permittivities. That leaves a lone hole at its nearest interface, with the thick layer on each side going on for ever, and with any layer of under 8.5 Å between them as it is. No layer has free carriers. The defect has the lowest form that a search found near its site, from starts that were built by rule or proposed by learned potentials. It's named as it was built, and its bonds show what it became. Only a few of the added and near atoms have a hole. Most near ones were picked for a bond to an added atom or for the largest change of their potential in our DFT code, so they aren't typical. Each charge has the spin that a search for lower electronic states found in our DFT code, and keeps it with the hole. Of the charges that stayed at the defect, those given are up to three that HSE06 has lowest as the Fermi level crosses the gap of amorphous HfO₂, with the one at its top, and the neutral one of a bare O vacancy. None under −4 was tried, and those over +4 only for some impurities and added protons. The defect's own images are removed by that model too, with static permittivities, and its cell is lined up with the clean stack at the far atoms. Each binding energy is calculated as a difference from the same line in a gas. A shift uses no measured value. The valence edge of amorphous HfO₂ is its bulk's, at the layer's middle in the clean stack, in each functional's own bands, and a crystal's includes spin–orbit coupling. Its distance from this cell's last filled level is our DFT code's, with r²SCAN's for PBEsol. A measurement from the Fermi level is higher by that level's height over the edge. Against measurements, this study's HSE06 values (r²SCAN's at metals) were off on average by 0.32 eV (28.4%) in 55 shifts of atoms at interfaces or defects (with the right sign in 50 of the 51 of 0.3 eV or more), 0.33 eV (12.1%) in 16 shifts between layers (with the right sign in 16 of the 16 of 0.3 eV or more) and 0.42 eV (42% of a typical shift of 1 eV) in 38 lines counted from another element's or from a metal's Fermi level. Our marks are 25% with nine right signs in ten for each of the first two groups, and 0.5 eV for the third. By those, the first misses. Without GeO₂'s values, whose miss led us to change Ge's PAW file, the first group was 0.29 eV (26.6%) off, and the first misses. 49 more measured values have no calculated one. A measured peak's assignment to a bonding is itself often inferred, and some were measured on another shell, as Ga's and Ge's 3d. As a test of the frozen core, HSE06's shifts between gas molecules were set against all-electron ΔSCF in PySCF: Hf 4f was, on average over 3 shifts, 0.29 eV (21%) too large. Each value is one atom's, in one small model, and atoms of one bonding differ by a few tenths of an eV in a glass. The core is frozen but for the hole."], "members": [{"member": "a vacancy of O, with F (built at O222), 1.2 Å into the amorphous HfO₂ from interface 1: Hf24, bonded to the added F, with bonds to five O and one F", "note": "With the defect in charge +1, 17 bonds beyond the defect's own atoms have formed or broken, so the changes include a rearrangement of the stack.", "HSE06": 0.56, "r²SCAN": 0.54, "PBEsol": 0.49}, {"member": "a vacancy of O, with H (built at O222), 1.2 Å into the amorphous HfO₂ from interface 1: Hf24, bonded to the added H, with bonds to five O and one H", "HSE06": 0.35, "r²SCAN": 0.33, "PBEsol": 0.3}], "agreement": {"margin": 0.1, "all methods": {"on_each_member's_sign": {"agree": 2, "disagree": 0}, "on_each_pair's_order": {"agree": 1, "disagree": 0}}, "r²SCAN against HSE06": {"on_each_member's_sign": {"agree": 2, "disagree": 0}, "on_each_pair's_order": {"agree": 1, "disagree": 0}, "mean_difference": -0.02, "mean_absolute_difference_as_percent_of_the_mean_size": 4.4, "mean_absolute_difference_in_changes_between_members_as_percent_of_their_mean_size": 0.0}, "PBEsol against HSE06": {"on_each_member's_sign": {"agree": 2, "disagree": 0}, "on_each_pair's_order": {"agree": 1, "disagree": 0}, "mean_difference": -0.06, "mean_absolute_difference_as_percent_of_the_mean_size": 13.2, "mean_absolute_difference_in_changes_between_members_as_percent_of_their_mean_size": 9.5}}}, {"quantity": "the change that the defect makes in an atom's O 1s binding energy, in eV, with the defect in charge +1", "methods_and_checks": ["XPS binding energies by ΔSCF in VASP 6.6.1, with plane waves to 420 eV and PAW potentials, in the screened hybrid HSE06, the meta-GGA r²SCAN and the GGA PBEsol, each self-consistent. A binding energy is the total energy with one core electron taken from one atom, less the ground state's, with the atoms held. The valence electrons relax about the hole. The hole is spherical and has no spin, and the other core electrons are frozen, so there are no multiplets, spin–orbit splittings, satellites or widths. The structures were relaxed beforehand in our DFT code's HSE06. The runs have the one k-point (¼, ¼, ¼). The electron leaves the cell, and the hole's periodic images are removed by this study's own solution of Komsa and Pasquarello's model, with the layers' calculated optical permittivities. That leaves a lone hole at its nearest interface, with the thick layer on each side going on for ever, and with any layer of under 8.5 Å between them as it is. No layer has free carriers. The defect has the lowest form that a search found near its site, from starts that were built by rule or proposed by learned potentials. It's named as it was built, and its bonds show what it became. Only a few of the added and near atoms have a hole. Most near ones were picked for a bond to an added atom or for the largest change of their potential in our DFT code, so they aren't typical. Each charge has the spin that a search for lower electronic states found in our DFT code, and keeps it with the hole. Of the charges that stayed at the defect, those given are up to three that HSE06 has lowest as the Fermi level crosses the gap of amorphous HfO₂, with the one at its top, and the neutral one of a bare O vacancy. None under −4 was tried, and those over +4 only for some impurities and added protons. The defect's own images are removed by that model too, with static permittivities, and its cell is lined up with the clean stack at the far atoms. Each binding energy is calculated as a difference from the same line in a gas, and put on an absolute scale by the measured O 1s at 539.9 eV in H₂O (as given in Huang, J. Chem. Theory Comput., 20, 7990, 2024). A shift uses no measured value. The valence edge of amorphous HfO₂ is its bulk's, at the layer's middle in the clean stack, in each functional's own bands, and a crystal's includes spin–orbit coupling. Its distance from this cell's last filled level is our DFT code's, with r²SCAN's for PBEsol. A measurement from the Fermi level is higher by that level's height over the edge. Against measurements, this study's HSE06 values (r²SCAN's at metals) were off on average by 0.32 eV (28.4%) in 55 shifts of atoms at interfaces or defects (with the right sign in 50 of the 51 of 0.3 eV or more), 0.33 eV (12.1%) in 16 shifts between layers (with the right sign in 16 of the 16 of 0.3 eV or more) and 0.42 eV (42% of a typical shift of 1 eV) in 38 lines counted from another element's or from a metal's Fermi level. Our marks are 25% with nine right signs in ten for each of the first two groups, and 0.5 eV for the third. By those, the first misses. Without GeO₂'s values, whose miss led us to change Ge's PAW file, the first group was 0.29 eV (26.6%) off, and the first misses. 49 more measured values have no calculated one. A measured peak's assignment to a bonding is itself often inferred, and some were measured on another shell, as Ga's and Ge's 3d. Of the shifts in the first two groups, O's 12 were 0.50 eV (32.1%) off. As a test of the frozen core, HSE06's shifts between gas molecules were set against all-electron ΔSCF in PySCF: O 1s was, on average over 15 shifts, 0.02 eV (1%) off. Each value is one atom's, in one small model, and atoms of one bonding differ by a few tenths of an eV in a glass. The core is frozen but for the hole."], "members": [{"member": "a vacancy of O, with F (built at O222), 1.2 Å into the amorphous HfO₂ from interface 1: O162, 2.9 Å from the defect's centre, with bonds to two Hf and one Si", "note": "With the defect in charge +1, 17 bonds beyond the defect's own atoms have formed or broken, so the changes include a rearrangement of the stack.", "HSE06": 0.45, "r²SCAN": 0.43, "PBEsol": 0.4}, {"member": "a vacancy of O, with H (built at O222), 1.2 Å into the amorphous HfO₂ from interface 1: O191, 4.0 Å from the defect's centre, with bonds to two Hf and one Si", "HSE06": 0.38, "r²SCAN": 0.36, "PBEsol": 0.34}, {"member": "a vacancy of O, with H (built at O222), 1.2 Å into the amorphous HfO₂ from interface 1: O50, 2.2 Å from the defect's centre, with bonds to three Hf", "HSE06": 0.38, "r²SCAN": 0.36, "PBEsol": 0.32}], "agreement": {"margin": 0.1, "all methods": {"on_each_member's_sign": {"agree": 3, "disagree": 0}, "on_each_pair's_order": {"agree": 0, "disagree": 0, "too_close_to_tell": 3}}, "r²SCAN against HSE06": {"on_each_member's_sign": {"agree": 3, "disagree": 0}, "on_each_pair's_order": {"agree": 0, "disagree": 0, "too_close_to_tell": 3}, "mean_difference": -0.02, "mean_absolute_difference_as_percent_of_the_mean_size": 5.0, "mean_absolute_difference_in_changes_between_members_as_percent_of_their_mean_size": null}, "PBEsol against HSE06": {"on_each_member's_sign": {"agree": 3, "disagree": 0}, "on_each_pair's_order": {"agree": 0, "disagree": 0, "too_close_to_tell": 3}, "mean_difference": -0.05, "mean_absolute_difference_as_percent_of_the_mean_size": 12.4, "mean_absolute_difference_in_changes_between_members_as_percent_of_their_mean_size": null}}}]}